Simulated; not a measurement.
{"formula": "SrBi2HfO6", "space_group": "R3", "property": "spontaneous polarisation and its reversal", "method": {"name": "r²SCAN, by the Berry phase along a path from a relaxed non-polar structure, at 0 K", "program": "The DFT code, with our own scripts for that structure, the path, the branch and the barrier", "known_error": "In our tests on 22 ferroelectric phases, the polarisation at 0 K was typically 28% from the one measured at finite temperature and usually too high, by half or more in all five with barriers under 5 meV per atom. At worst it was 6.6 times the measured one in SrBi₂Ta₂O₉ and 3.5 times in Sn₂P₂S₆, or 1.9 and 2.3 times other published values, which we took up only after seeing those misses. No measurement tests the barrier or the field."}, "notes": ["The polarisation is the change from the reference, a non-polar structure halfway to the reversed crystal, on the one branch that the Berry phase follows over 7 points of a path from there to the crystal, which are interpolated and not relaxed. It is the charge that this route carries, and one that moves other atoms, or turns whole molecules, can give another size or the opposite sign.", "The reference was relaxed with its symmetry held, and is given with its own axes, origin and order of sites.", "The shifts of the crystal's sites run from the reference to the crystal, and are measured from the mean of the O atoms.", "The ideal field comes from the path's steepest slope of the energy against the polarisation, with the whole crystal turning over at once. Real crystals switch at far lower fields, by moving the walls between domains, if they don't break down first.", "Of four far references that were found, DFT was given only the two that a learned potential, PET-OMat, chose after relaxing each itself. No value here is the potential's.", "References were sought only in the crystal's primitive cell. An antipolar order that needs a larger cell wasn't tried, and could lie far lower, even below the crystal.", "Where a cation has a lone pair, as Pb, Bi and Sn can, r²SCAN can greatly overstate the polar distortion, as it did in PbTiO₃ and Sn₂P₂S₆.", "The values leave out spin–orbit coupling.", "The remaining notes are on the crystal's structure and ground state.", "With spin–orbit coupling a gap in r²SCAN is usually too narrow, so it needn't be nearer the real one than the gap without."], "caution": "Some of these results are doubtful; see the notes after them.", "values": {"spontaneous_polarisation_μC_per_cm2": 106, "switching_barrier_upper_bound_meV_per_atom": 179, "polar_well_depth_upper_bound_meV_per_atom": 12.0, "ideal_switching_field_upper_bound_MV_per_cm": 65.5, "its_components_along_the_axes_μC_per_cm2": {"c": 106}, "quanta_between_branches_μC_per_cm2": {"c": 153}, "shifts_along_the_polarisation_Å": {"Bi1": 0.36, "Bi2": 1.57, "Sr": 0.54, "Hf": 0.35, "O1": 0.23, "O2": -0.23}, "reference_band_gap_eV": 3.1, "reference_energy_above_the_crystal_meV_per_atom": 12.0, "reference_structure": {"space_group": "R-3", "cell": {"a": 6.23, "c": 14.448}, "sites": [["Sr", "3a", 0, 0, 0], ["Bi", "6c", 0, 0, 0.2904], ["Hf", "3b", 0, 0, 0.5], ["O", "18f", 0.0216, 0.2651, 0.595]]}}, "structure": {"cell": {"a": 6.015, "c": 15.066}, "sites": [["Bi", "3a", 0, 0, 0], ["Bi", "3a", 0, 0, 0.4995], ["Sr", "3a", 0, 0, 0.7211], ["Hf", "3a", 0, 0, 0.2084], ["O", "9b", 0.0742, 0.4116, 0.7722], ["O", "9b", 0.0733, 0.7348, 0.2654]], "relaxed_in": "r²SCAN", "starting_structure": "a guess, made by putting other elements into a known structure and scaling its cell"}, "ground_state": {"method": "r²SCAN", "program": "dft", "energy_above_hull_meV_per_atom": 103, "magnetic_order": "none"}, "notes_on_the_results": {"notes": ["The path has a hump, 44% of the way from the crystal to the reference. It may be far smaller or absent on a better path, and another route could be easier. Without the hump, the barrier would be the reference's own height.", "The path has a gap at every point that was calculated.", "Another reference, in space group R32, lies 307 meV per atom above the crystal. Its unrelaxed path's barrier is 307 meV per atom. By that route the polarisation would be 47.3 μC/cm² along −c, since other atoms end in other places, and so more or less charge is carried across the crystal.", "The search went on to far references, which take a large shear, or a shift of over 1.2 Å for some atom or 0.56 Å as a root mean square. Their paths' values are printed only for comparison, since a real crystal may well not switch by so long a route.", "A far one, in space group C2/m, lies 298 meV per atom above the crystal. Its unrelaxed path's barrier is 399 meV per atom, and it carries 47.3 μC/cm².", "A far one, in space group R-3m, lies 151 meV per atom above the crystal. Its unrelaxed path's barrier is 457 meV per atom, and it carries 106 μC/cm².", "The remaining notes are on the crystal's structure and ground state.", "The crystal's relaxation moved far from the starting structure.", "Without spin–orbit coupling, a wide gap in r²SCAN of an oxide of Bi is typically within about 10% of the measured edge of absorption."]}, "run_times": {"this_property": ["r²SCAN relaxation, 5 runs (10 atoms): from 10 s (5×5×5 k-mesh, 2 steps) to 32 s (4×4×4 k-mesh, 13 steps) on 4 vCPUs (AMD EPYC), summing to 87 s.", "r²SCAN relaxation, 4 runs (10 atoms): from 7 s (6×6×6 k-mesh, 2 steps) to 17 s (4×4×4 k-mesh, 15 steps) on 16 vCPUs (AMD EPYC), summing to 50 s.", "r²SCAN single point, 2 runs (10 atoms, 6×6×6 k-mesh): 11 to 15 s each on 4 vCPUs (AMD EPYC).", "r²SCAN single point with band energies, 9 runs (10 atoms): from 8 s (4×4×4 k-mesh, bands at 14 k-points) to 20 s (5×5×5 k-mesh, bands at 101 k-points) on 4 vCPUs (AMD EPYC), summing to 2.1 min.", "r²SCAN single point with band energies (10 atoms, 4×4×4 k-mesh, bands at 228 k-points): 12 s on 16 vCPUs (AMD EPYC).", "r²SCAN single point with Berry-phase polarisation, 24 runs (10 atoms): from 8 s (4×4×4 k-mesh) to 34 s (8×8×8 k-mesh) on 4 vCPUs (AMD EPYC), summing to 6.3 min.", "r²SCAN single point with Berry-phase polarisation, 9 runs (10 atoms, 6×6×6 k-mesh): 11 to 15 s each on 16 vCPUs (AMD EPYC), summing to 1.9 min.", "The learned potential PET-OMat, screening of polarisation-switching paths (10 atoms, 4 paths): 57 s on 4 vCPUs (AMD EPYC).", "Together these used 92 vCPU-minutes."]}}